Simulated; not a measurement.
{"formula": "Sc5BS4", "space_group": "I4/m", "property": "electric field gradients and quadrupole couplings", "method": {"name": "r²SCAN", "program": "dft", "known_error": "In our tests on 74 crystals, 83 quadrupole couplings of various elements lay typically 10% from the measured ones, and within 25% four times in five, though small ones can be far off."}, "notes": ["The gradients are for atoms at rest. Vzz is the tensor's principal value of largest size. A coupling is the size of eQVzz/h, for the isotope's tabulated quadrupole moment Q (Stone, IAEA, INDC(NDS)-0833, 2021). A site's number counts its element's sites in the structure's order."], "caution": "Some of these results are doubtful; see the notes after them.", "structure": {"cell": {"a": 8.187, "c": 5.157}, "sites": [["Sc", "2a", 0, 0, 0], ["Sc", "8h", 0.2251, 0.4082, 0], ["B", "2b", 0, 0, 0.5], ["S", "8h", 0.0957, 0.6973, 0]], "relaxed_in": "r²SCAN", "starting_structure": "a calculated one from the Alexandria database"}, "values": {"sites": {"Sc1": {"Vzz_1e21_V_per_m2": -4.45, "asymmetry": 0.0, "isotope": "45Sc", "quadrupole_coupling_size_MHz": 23.6, "highest_NQR_line_MHz": 5.07}, "Sc2": {"Vzz_1e21_V_per_m2": -2.57, "asymmetry": 0.17, "isotope": "45Sc", "quadrupole_coupling_size_MHz": 13.6, "highest_NQR_line_MHz": 2.92}, "B": {"Vzz_1e21_V_per_m2": 0.53, "asymmetry": 0.0, "Vzz_axis": "along c (towards a neighbouring Sc)", "isotope": "11B", "quadrupole_coupling_size_MHz": 0.521, "highest_NQR_line_MHz": 0.261}, "S": {"Vzz_1e21_V_per_m2": 1.28, "asymmetry": 0.42, "isotope": "33S", "quadrupole_coupling_size_MHz": 2.15, "highest_NQR_line_MHz": 1.11}}}, "ground_state": {"method": "r²SCAN", "program": "dft", "energy_above_hull_meV_per_atom": 14, "magnetic_order": "none"}, "notes_on_the_results": {"notes": ["By Löwdin's projections, B's p orbital along the axis of Vzz holds 0.94 electrons, and the two across it 1.00 each on average. These counts move charge from anions to cations, so they compare only between sites with like neighbours, and to about 0.03 electron. In our tests an imbalance of under 0.2 electron followed the gradient poorly.", "At Sc1, Sc2 and S, a coarser mesh of k-points may change the gradient by up to a quarter, or by 0.04 × 10²¹ V/m² where it is small."]}, "run_times": {"this_property": ["r²SCAN single point with electric field gradients, 2 runs (10 atoms): 10 s (1,215 k-points) and 19 s (2,592 k-points) on 16 vCPUs (AMD EPYC).", "r²SCAN single point (10 atoms, 500 k-points): 19 s on 4 vCPUs (AMD EPYC).", "Together these used 9.0 vCPU-minutes."]}}